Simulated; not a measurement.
{"formula": "SrCO3", "space_group": "Pmmn", "property": "Bader charges", "method": {"name": "r²SCAN, with Bader's analysis of the density", "program": "our DFT code", "known_error": "In our tests on over 100 crystals, our DFT code's and VASP's mean charges of an element differed by 0.01 e in the median, and by about 0.3 e at most, in perchlorates, where our DFT code's match a calculation with all the electrons."}, "notes": ["A Bader charge is not an oxidation state: in a salt it's usually smaller, and in an alloy it also counts how the atoms share the space.", "Our own script averages the atoms' charges, and gives any maximum of the density on a bond between two like atoms of a non-metal or metalloid to those atoms.", "The remaining notes are on the crystal's structure and ground state.", "The gap in r²SCAN is typically 20 to 30% too narrow, by our tests."], "structure": {"origin_choice": 2, "cell": {"a": 5.014, "b": 5.212, "c": 4.449}, "sites": [["Sr", "2a", 0.25, 0.25, 0.1191], ["C", "2b", 0.25, 0.75, 0.4941], ["O", "2b", 0.25, 0.75, 0.2034], ["O", "4e", 0.25, 0.5356, 0.6361]], "relaxed_in": "r²SCAN", "starting_structure": "a calculated one from the Open Quantum Materials Database"}, "values": {"mean_charges_e": {"Sr": 1.69, "C": 2.33, "O": -1.34}, "mean_basin_volumes_Å3": {"Sr": 16.3, "C": 2.9, "O": 13.0}}, "ground_state": {"method": "r²SCAN", "program": "our DFT code", "energy_above_hull_meV_per_atom": 91, "magnetic_order": "none"}, "notes_on_the_results": {"notes": ["The remaining notes are on the crystal's structure and ground state.", "The crystal lies 91 meV per atom above another structure of this formula, a measured one (COD 9008198) in space group Pnma."]}, "run_times": {"this_property": ["Our DFT code, r²SCAN single point with Bader charges (10 atoms, 300 k-points): 6 s on 4 vCPUs (AMD EPYC)."]}}